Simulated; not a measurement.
{"formula": "TiNb4V", "space_group": "P-1", "property": "Bader charges", "method": {"name": "r²SCAN, with Bader's analysis of the density", "program": "our DFT code", "known_error": "In our tests on over 100 crystals, our DFT code's and VASP's mean charges of an element differed by 0.01 e in the median, and by about 0.3 e at most, in perchlorates, where our DFT code's match a calculation with all the electrons."}, "notes": ["A Bader charge is not an oxidation state: in a salt it's usually smaller, and in an alloy it also counts how the atoms share the space.", "Our own script averages the atoms' charges, and gives any maximum of the density on a bond between two like atoms of a non-metal or metalloid to those atoms.", "Electrons between the atoms, as in an electride, count as an atom's unless the density has a maximum there.", "The remaining notes are on the crystal's structure and ground state.", "r²SCAN can give a metal moments that are too large, or that the real one lacks, and can choose the wrong order."], "values": {"mean_charges_e": {"Ti": 0.83, "Nb": -0.23, "V": 0.1}, "mean_basin_volumes_Å3": {"Ti": 12.3, "Nb": 19.2, "V": 14.5}}, "structure": {"cell": {"a": 3.283, "b": 5.34, "c": 6.603, "alpha": 69.31, "beta": 88.39, "gamma": 73.93}, "sites": [["Ti", "1a", 0, 0, 0], ["Nb", "2i", 0.3359, 0.3345, 0.1707], ["Nb", "2i", 0.3376, 0.3313, 0.6593], ["V", "1b", 0, 0, 0.5]], "relaxed_in": "r²SCAN", "starting_structure": "a calculated one from the Alexandria database"}, "ground_state": {"method": "r²SCAN", "program": "our DFT code", "energy_above_hull_meV_per_atom": 69, "magnetic_order": "antiferromagnetic"}, "run_times": {"this_property": ["Our DFT code, r²SCAN single point with Bader charges (12 atoms, 504 k-points, spin-polarised): 81 s on 16 vCPUs (AMD EPYC)."]}}